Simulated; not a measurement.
{"formula": "C11H10Br2O3", "space_group": "P2_1", "property": "electric field gradients and quadrupole couplings", "method": {"name": "r²SCAN+rVV10", "program": "dft", "known_error": "In our tests on 74 crystals, 83 quadrupole couplings of various elements lay typically 10% from the measured ones, and within 25% four times in five, though small ones can be far off."}, "notes": ["The gradients are for atoms at rest. Vzz is the tensor's principal value of largest size. A coupling is the size of eQVzz/h, for the isotope's tabulated quadrupole moment Q (Stone, IAEA, INDC(NDS)-0833, 2021). A site's number counts its element's sites in the structure's order.", "Our tests had no ²H. Where water or a CH₃, NH₃ or NH₄ group turns, a measured coupling is an average, and can be far smaller.", "The remaining notes are on the crystal's structure and ground state.", "In a crystal of molecules, the gap in r²SCAN+rVV10 was typically 35 to 45% narrower than by G₀W₀ in our tests."], "caution": "Some of these results are doubtful; see the notes after them.", "values": {"sites": {"C1": {"Vzz_1e21_V_per_m2": 1.21, "asymmetry": 0.64}, "C2": {"Vzz_1e21_V_per_m2": 3.56, "asymmetry": 0.36}, "C3": {"Vzz_1e21_V_per_m2": 3.38, "asymmetry": 0.63}, "C4": {"Vzz_1e21_V_per_m2": -0.87, "asymmetry": 0.97}, "C5": {"Vzz_1e21_V_per_m2": 4.59, "asymmetry": 0.2}, "C6": {"Vzz_1e21_V_per_m2": -3.05, "asymmetry": 0.17}, "C7": {"Vzz_1e21_V_per_m2": 2.89, "asymmetry": 0.61}, "C8": {"Vzz_1e21_V_per_m2": -1.89, "asymmetry": 0.98}, "C9": {"Vzz_1e21_V_per_m2": 2.56, "asymmetry": 0.84}, "C10": {"Vzz_1e21_V_per_m2": -0.84, "asymmetry": 0.41}, "C11": {"Vzz_1e21_V_per_m2": 3.37, "asymmetry": 0.32}, "H1": {"Vzz_1e21_V_per_m2": 2.69, "asymmetry": 0.05, "isotope": "2H", "quadrupole_coupling_size_MHz": 0.186, "highest_NQR_line_MHz": 0.142}, "H2": {"Vzz_1e21_V_per_m2": 2.78, "asymmetry": 0.02, "isotope": "2H", "quadrupole_coupling_size_MHz": 0.192, "highest_NQR_line_MHz": 0.145}, "H3": {"Vzz_1e21_V_per_m2": 2.73, "asymmetry": 0.03, "isotope": "2H", "quadrupole_coupling_size_MHz": 0.188, "highest_NQR_line_MHz": 0.143}, "H4": {"Vzz_1e21_V_per_m2": 2.69, "asymmetry": 0.03, "isotope": "2H", "quadrupole_coupling_size_MHz": 0.186, "highest_NQR_line_MHz": 0.141}, "H5": {"Vzz_1e21_V_per_m2": 2.74, "asymmetry": 0.01, "isotope": "2H", "quadrupole_coupling_size_MHz": 0.189, "highest_NQR_line_MHz": 0.142}, "H6": {"Vzz_1e21_V_per_m2": 2.73, "asymmetry": 0.02, "isotope": "2H", "quadrupole_coupling_size_MHz": 0.189, "highest_NQR_line_MHz": 0.142}, "H7": {"Vzz_1e21_V_per_m2": 2.96, "asymmetry": 0.05, "isotope": "2H", "quadrupole_coupling_size_MHz": 0.204, "highest_NQR_line_MHz": 0.156}, "H8": {"Vzz_1e21_V_per_m2": 2.69, "asymmetry": 0.01, "isotope": "2H", "quadrupole_coupling_size_MHz": 0.186, "highest_NQR_line_MHz": 0.14}, "H9": {"Vzz_1e21_V_per_m2": 3.99, "asymmetry": 0.15, "isotope": "2H", "quadrupole_coupling_size_MHz": 0.276, "highest_NQR_line_MHz": 0.217}, "H10": {"Vzz_1e21_V_per_m2": 2.46, "asymmetry": 0.08, "isotope": "2H", "quadrupole_coupling_size_MHz": 0.17, "highest_NQR_line_MHz": 0.131}, "O1": {"Vzz_1e21_V_per_m2": -20.4, "asymmetry": 0.72, "isotope": "17O", "quadrupole_coupling_size_MHz": 12.6, "highest_NQR_line_MHz": 3.49}, "O2": {"Vzz_1e21_V_per_m2": -17.2, "asymmetry": 0.25, "isotope": "17O", "quadrupole_coupling_size_MHz": 10.6, "highest_NQR_line_MHz": 3.15}, "O3": {"Vzz_1e21_V_per_m2": -17.3, "asymmetry": 0.89, "isotope": "17O", "quadrupole_coupling_size_MHz": 10.7, "highest_NQR_line_MHz": 2.88}, "Br1": {"Vzz_1e21_V_per_m2": 76.6, "asymmetry": 0.25, "Vzz_axis": "towards a neighbouring C", "isotope": "79Br", "quadrupole_coupling_size_MHz": 572, "highest_NQR_line_MHz": 289}, "Br2": {"Vzz_1e21_V_per_m2": 77.4, "asymmetry": 0.15, "Vzz_axis": "towards a neighbouring C", "isotope": "79Br", "quadrupole_coupling_size_MHz": 577, "highest_NQR_line_MHz": 290}}}, "structure": {"cell": {"a": 6.93, "b": 8.201, "c": 9.927, "beta": 109.63}, "sites": [["C", "2a", -0.0104, 0.0004, 0.1621], ["C", "2a", 0.0923, 0.5946, 0.3021], ["C", "2a", 0.0998, 0.864, 0.2619], ["C", "2a", 0.1338, 0.1036, 0.1094], ["C", "2a", 0.1949, 0.6085, 0.4643], ["C", "2a", 0.1926, 0.904, 0.4222], ["C", "2a", 0.231, 0.7791, 0.5162], ["C", "2a", 0.2562, 0.6221, 0.2348], ["C", "2a", 0.2656, 0.7814, 0.2145], ["C", "2a", 0.2647, 1, 0.0458], ["C", "2a", 0.3986, 0.8821, 0.1571], ["H", "2a", 0.0053, 0.4816, 0.2758], ["H", "2a", 0.0411, 0.188, 0.0285], ["H", "2a", 0.0974, 0.5753, 0.7878], ["H", "2a", 0.1219, 0.4399, 0.9297], ["H", "2a", 0.167, 0.9286, 0.9551], ["H", "2a", 0.234, 0.1775, 0.1965], ["H", "2a", 0.354, 0.528, 0.2173], ["H", "2a", 0.3643, 0.0765, 0.0076], ["H", "2a", 0.3501, 0.2646, 0.834], ["H", "2a", 0.5003, 0.9551, 0.2455], ["O", "2a", 0.0401, 0.2314, 0.7454], ["O", "2a", 0.2497, 0.4897, 0.5408], ["O", "2a", 0.4832, 0.2855, 0.9048], ["Br", "2a", 0.2494, 0.1214, 0.4793], ["Br", "2a", 0.3421, 0.8035, 0.7169]], "relaxed_in": "r²SCAN+rVV10", "starting_structure": "a measured one from the Crystallography Open Database"}, "ground_state": {"method": "r²SCAN+rVV10", "program": "dft", "energy_above_hull_meV_per_atom": 302, "magnetic_order": "none"}, "notes_on_the_results": {"notes": ["By Löwdin's projections, Br1's p orbital along the axis of Vzz holds 1.16 electrons, and the two across it 1.91 each on average; Br2's p orbital along the axis of Vzz holds 1.17 electrons, and the two across it 1.92 each on average. These counts move charge from anions to cations, so they compare only between sites with like neighbours, and to about 0.03 electron. In our tests such counts followed large changes of a gradient, but not always those of about 10%.", "Where the asymmetry is near 1, Vzz's sign and axis say little.", "The remaining notes are on the crystal's structure and ground state.", "Its volume ends 5% smaller than in the measured structure from which it began. The calculation leaves out thermal and zero-point expansion."]}, "run_times": {"this_property": ["r²SCAN+rVV10 single point with electric field gradients (52 atoms, 72 k-points): 21 s on 16 vCPUs (AMD EPYC).", "r²SCAN+rVV10 single point (52 atoms, 72 k-points): 35 s on 16 vCPUs (AMD EPYC).", "Together these used 15 vCPU-minutes."]}}